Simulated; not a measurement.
{"formula": "Cs3Er(AsO4)2", "space_group": "P-3m1", "property": "refractive index and optical absorption", "method": {"name": "r²SCAN by independent particles, moved to HSE06's gap, without excitons, local fields, phonons or spin–orbit coupling", "program": "our DFT code", "known_error": "We have no test with 4f electrons held in the core, and in our tests on 54 other crystals with direct gaps over 1.2 eV, it missed the refractive index measured below the gap by 3% on average."}, "notes": ["The 4f electrons of Er are held in the core, so every transition from or to them is missing, and the real crystal can absorb light below these onsets.", "The remaining notes are on the crystal's structure and ground state.", "Er is calculated as trivalent, with its 4f electrons held in the core, so their moment and levels are left out. Its PAW file is pslibrary's, regenerated with an added f projector that was set by agreement with VASP.", "The gap in r²SCAN is usually too narrow, but the 4f levels that are left out, above all Pr's and Tb's, can really lie inside a wide gap, and make the real one narrower still."], "values": {"refractive_index_at_long_wavelengths": 1.71, "electronic_permittivity": 2.92, "refractive_index_at_589_nm": 1.73, "refractive_index_at_589_nm_by_polarisation": {"across c": 1.73, "along c": 1.72}, "birefringence_at_long_wavelengths": 0.016, "birefringence_at_589_nm": 0.017, "abbe_number": 55, "onset_of_direct_absorption_at_1_per_μm_eV": 6.77, "onset_above_band_gap_eV": 0.89, "onset_of_direct_absorption_at_10_per_μm_eV": 7.15, "direct_absorption_at_589_nm_per_μm": 0, "efficiency_of_an_ideal_solar_cell_0.5_μm_thick_by_direct_absorption_percent": 0.0}, "structure": {"cell": {"a": 5.942, "c": 8.617}, "sites": [["Cs", "1a", 0, 0, 0], ["Cs", "2d", "1/3", "2/3", 0.241], ["Er", "1b", 0, 0, 0.5], ["As", "2d", "1/3", "2/3", 0.7122], ["O", "2d", "1/3", "2/3", 0.9057], ["O", "6i", 0.1774, 0.8226, 0.6472]], "relaxed_in": "r²SCAN", "starting_structure": "a calculated one from the Alexandria database"}, "ground_state": {"method": "r²SCAN", "program": "our DFT code", "energy_above_hull_meV_per_atom": 0, "magnetic_order_without_4f_moments": "none"}, "notes_on_the_results": {"notes": ["Every transition is moved up by 1.09 eV, which makes the least direct gap 6.04 eV, as in HSE06. The band gap in HSE06 is 5.88 eV, and without phonons nothing is absorbed between the two.", "The transition across r²SCAN's least direct gap, at Γ, is weak: its Kane energy 2|p|²/m is 0.13 eV, as a mean over polarisations (0.20 across c and 0.00 along c). That is summed over the 2 transitions within about 0.03 eV of the lowest. The first transition at that point whose mean Kane energy is 1 eV or more lies 0.75 eV higher.", "Direct absorption that is under 1 per μm, but can still matter in a thick piece, begins at the least direct gap of 6.04 eV.", "The polarisations' onsets lie close together: their spread, from where one reaches 1 per μm to where all do, is 0.04 eV.", "Up to 13 eV, the mean ε₂, smoothed by 0.1 eV, has peaks of 4.2 at 8.5 eV and 2.7 at 11.0 eV.", "The onsets share the error of HSE06's gap. In our tests on crystals other than halides to which it gave 4 to 6 eV, HSE06 missed 14 measured band gaps by 0.4 eV on average, nearly always too narrow, and 28 edges of absorption by as much, either way."]}, "run_times": {"this_property": ["Our DFT code, HSE06 single point with band energies (14 atoms, 36 k-points, bands at 3 k-points): 95 s on 16 vCPUs (Intel Xeon).", "Our DFT code, r²SCAN single point with independent-particle optics (14 atoms, 100 k-points, 115 bands, k·p interpolation between the k-points): 61 s on 4 vCPUs (Intel Xeon).", "Our DFT code, r²SCAN single point with independent-particle optics (14 atoms, 100 k-points, 1 k-point for the optics, 36 empty bands): 25 s on 4 vCPUs (Intel Xeon).", "Together these used 31 vCPU-minutes."]}}